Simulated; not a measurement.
{"material": "amorphous B₀.₈Mg₀.₂O₁.₂N₀.₁₃ on GaN", "family": "amorphous insulators on GaN and silicon carbide", "design": {"channel": "GaN", "host": "B", "guest": "Mg", "share": 0.2, "nitrogen": 0.1}, "what": "one cell of amorphous B₀.₈Mg₀.₂O₁.₂N₀.₁₃", "formula": "Mg12B48N8O72", "method": "Quenched from the melt with the learned potential PET-MAD, which also gave the vibrations, and relaxed with its cell in r²SCAN (our DFT code). The gap with vibrations is from one snapshot, so its difference from the gap at rest is noisy. A gap is at Γ. It passes over one filled level for every 20 anions, and up to as many empty ones that are spread over fewer than ten atoms. The optical permittivity is from r²SCAN in VASP.", "check_against_measurements": {"summary": "Barriers for holes were compared with 18 photoemission values from three groups, mostly of simple oxides on GaN. A change of insulator within one group's values was 0.63 eV off, against 1.03 eV for predicting no change, but among the metal oxides alone it was hardly better than predicting no change. Barriers for electrons failed the same check (1.6 eV off, no better than no change), and oxynitrides, the interface's own dipole and the other properties are unchecked.", "properties": {"barrier for holes": {"bar": "missed, with an error in a change of 0.63 eV, where 0.5 was allowed and predicting no change gives 1.03", "least_change_taken_as_resolved": "0.65 eV"}}, "failed": {"barrier for electrons": "an error in a change of 1.63 eV, against a bar of 0.50 and 1.60 for predicting no change"}}, "known_limit": "Against 12 measured cases on GaN and SiC, ten of this method's conduction edges were within about 0.8 eV, as often high as low. MgO's was about 3 eV too low, and that of an oxide of Al and Ti 1.5 eV too high. So a change in the barrier for electrons between insulators was no better than predicting none.", "caveats": ["By our own rule, a cell is partly crystallised if its cations' strongest Bragg peak is over half a perfect crystal's. Glassy ones have 0.15 to 0.4 of it, and some lie between.", "The hybrid's gaps of these glasses can miss those of real films by about 2 eV either way. Silica's is 9.9 eV against a measured 8.9 (Afanas'ev and Stesmans, 2000), and MgO's barriers on GaN are 2.3 eV for holes and 0.1 for electrons, against a measured 1.2 and 2.8 (Supardan and colleagues, 2019)."], "quench_ps": 14.4, "partly_crystallised": false, "density_g_cm3": 1.986, "optical_permittivity_zz": 2.243, "gap_ev": {"r2scan": 4.994, "hse06": 5.944, "dielectric_dependent_pbe0": 8.44, "dielectric_dependent_pbe0_with_vibrations": 7.913}, "cations": {"B": {"anions_around": 2.979, "median_bond_angstrom": 1.377}, "Mg": {"anions_around": 4.75, "median_bond_angstrom": 2.031}}, "largest_force_left_ev_angstrom": 0.048, "structure_from_learned_potential": {"lattice_angstrom": [[12.211, 0.0, 0.0], [0.0, 12.211, 0.0], [0.0, 0.0, 12.211]], "sites_fractional": [["O", 0.7672, 0.9804, 0.6764], ["B", 0.017, 0.0801, 0.0535], ["O", 0.3253, 0.3372, 0.1212], ["O", 0.7078, 0.9807, 0.862], ["O", 0.9719, 0.1752, 0.0175], ["B", 0.6711, 0.6647, 0.0709], ["Mg", 0.4511, 0.2887, 0.2615], ["B", 0.5556, 0.3858, 0.6002], ["B", 0.8883, 0.5035, 0.8068], ["O", 0.1361, 0.2872, 0.6571], ["O", 0.0471, 0.0774, 0.7582], ["O", 0.4676, 0.4302, 0.313], ["O", 0.7512, 0.5814, 0.0561], ["B", 0.883, 0.9187, 0.0995], ["O", 0.1264, 0.0673, 0.0416], ["O", 0.4093, 0.1824, 0.3884], ["O", 0.154, 0.9295, 0.2702], ["O", 0.2726, 0.9584, 0.1129], ["B", 0.4652, 0.5375, 0.3223], ["O", 0.2575, 0.4337, 0.9661], ["B", 0.2523, 0.4094, 0.0759], ["B", 0.515, 0.1744, 0.4291], ["B", 0.1436, 0.0577, 0.7323], ["B", 0.941, 0.4816, 0.6159], ["O", 0.9675, 0.5018, 0.7256], ["O", 0.7566, 0.1069, 0.35], ["Mg", 0.4546, 0.891, 0.1209], ["O", 0.0588, 0.2853, 0.4051], ["O", 0.8719, 0.3768, 0.1861], ["B", 0.4885, 0.1983, 0.6243], ["B", 0.2187, 0.0078, 0.0255], ["Mg", 0.567, 0.0524, 0.8195], ["O", 0.6184, 0.8592, 0.242], ["O", 0.3533, 0.9078, 0.2687], ["O", 0.0159, 0.5553, 0.0767], ["B", 0.4044, 0.2845, 0.0544], ["O", 0.1717, 0.4546, 0.139], ["O", 0.9344, 0.8941, 0.6283], ["Mg", 0.6443, 0.2605, 0.9945], ["O", 0.67, 0.6751, 0.6702], ["O", 0.7616, 0.2988, 0.3278], ["O", 0.8743, 0.264, 0.7451], ["O", 0.6458, 0.3566, 0.6658], ["B", 0.9883, 0.5861, 0.9705], ["Mg", 0.8709, 0.5586, 0.42], ["O", 0.7302, 0.5761, 0.3361], ["B", 0.3329, 0.3829, 0.8954], ["O", 0.5829, 0.7425, 0.8433], ["N", 0.0169, 0.4145, 0.5531], ["B", 0.8516, 0.3566, 0.2883], ["B", 0.6083, 0.9081, 0.3409], ["N", 0.7958, 0.7597, 0.2531], ["O", 0.6975, 0.9303, 0.4076], ["O", 0.0196, 0.1359, 0.5185], ["O", 0.4058, 0.3089, 0.9438], ["N", 0.4121, 0.0117, 0.7883], ["Mg", 0.7135, 0.5225, 0.6543], ["O", 0.5407, 0.147, 0.5328], ["B", 0.3501, 0.0688, 0.7144], ["O", 0.5718, 0.483, 0.5518], ["B", 0.849, 0.9618, 0.6007], ["O", 0.238, 0.0392, 0.6935], ["B", 0.7061, 0.2061, 0.3452], ["O", 0.5914, 0.2119, 0.3539], ["B", 0.4788, 0.6437, 0.1374], ["B", 0.0024, 0.7811, 0.0132], ["Mg", 0.9987, 0.2096, 0.6714], ["B", 0.1768, 0.7335, 0.0353], ["O", 0.8529, 0.3012, 0.9405], ["O", 0.0259, 0.7789, 0.745], ["B", 0.7552, 0.6645, 0.2928], ["O", 0.3509, 0.6508, 0.8325], ["O", 0.5646, 0.189, 0.7201], ["O", 0.9403, 0.6891, 0.3702], ["B", 0.1095, 0.1965, 0.4552], ["B", 0.8643, 0.2041, 0.0056], ["O", 0.379, 0.1606, 0.653], ["O", 0.9057, 0.8259, 0.0399], ["B", 0.9643, 0.0559, 0.46], ["B", 0.9392, 0.848, 0.73], ["O", 0.9532, 0.0039, 0.1031], ["Mg", 0.304, 0.5465, 0.7068], ["O", 0.5457, 0.024, 0.1214], ["B", 0.7776, 0.9446, 0.7856], ["O", 0.0179, 0.022, 0.3678], ["B", 0.3711, 0.9696, 0.8898], ["O", 0.6828, 0.7724, 0.0832], ["B", 0.3123, 0.1207, 0.4274], ["B", 0.638, 0.2705, 0.7377], ["B", 0.0465, 0.934, 0.3052], ["N", 0.0107, 0.6935, 0.9285], ["O", 0.2654, 0.0065, 0.9251], ["O", 0.2133, 0.4537, 0.6071], ["O", 0.3336, 0.4026, 0.7885], ["Mg", 0.4492, 0.7443, 0.9279], ["O", 0.4324, 0.904, 0.9538], ["O", 0.9141, 0.4081, 0.3769], ["O", 0.4747, 0.5944, 0.4206], ["O", 0.6992, 0.2691, 0.8318], ["O", 0.508, 0.9348, 0.3844], ["O", 0.4155, 0.5816, 0.6074], ["B", 0.8156, 0.2831, 0.8316], ["B", 0.3996, 0.9492, 0.3649], ["O", 0.8487, 0.5231, 0.571], ["B", 0.2515, 0.9343, 0.2212], ["B", 0.7659, 0.0173, 0.4173], ["O", 0.7785, 0.9302, 0.1411], ["B", 0.125, 0.3887, 0.6085], ["Mg", 0.3005, 0.3153, 0.6538], ["O", 0.7823, 0.4948, 0.7963], ["O", 0.2388, 0.7596, 0.9466], ["B", 0.0623, 0.7089, 0.8218], ["O", 0.9335, 0.5066, 0.916], ["B", 0.253, 0.6861, 0.8603], ["O", 0.4432, 0.6091, 0.2351], ["N", 0.5737, 0.5962, 0.079], ["O", 0.1613, 0.656, 0.7991], ["N", 0.4764, 0.2164, 0.1123], ["O", 0.0963, 0.8067, 0.0684], ["O", 0.7721, 0.1566, 0.0389], ["O", 0.8638, 0.8733, 0.8086], ["O", 0.4675, 0.3176, 0.5981], ["Mg", 0.6883, 0.0161, 0.0273], ["O", 0.6672, 0.4055, 0.0469], ["B", 0.7198, 0.8306, 0.1805], ["B", 0.1257, 0.55, 0.1049], ["B", 0.6527, 0.5104, 0.0629], ["O", 0.971, 0.8582, 0.2751], ["B", 0.6246, 0.7085, 0.7561], ["O", 0.5666, 0.1234, 0.9618], ["Mg", 0.8424, 0.4359, 0.0451], ["O", 0.4363, 0.7342, 0.0887], ["N", 0.8563, 0.0156, 0.4954], ["O", 0.1936, 0.6378, 0.0901], ["N", 0.2154, 0.1693, 0.4468], ["O", 0.3358, 0.0087, 0.4328], ["B", 0.5218, 0.1181, 0.0676], ["B", 0.4786, 0.5576, 0.5252], ["B", 0.9079, 0.7684, 0.3047], ["B", 0.9968, 0.3676, 0.4454]]}, "structure_after_r2scan": {"lattice_angstrom": [[11.881, -0.148, 0.418], [-0.148, 12.819, 0.053], [0.418, 0.053, 11.404]], "sites_fractional": [["O", 0.7638, 0.9905, 0.6846], ["B", 0.9992, 0.079, 0.0627], ["O", 0.275, 0.3254, 0.1306], ["O", 0.7039, 0.9963, 0.8864], ["O", 0.9712, 0.1808, 0.0531], ["B", 0.6579, 0.6629, 0.066], ["Mg", 0.346, 0.2757, 0.2835], ["B", 0.5768, 0.3812, 0.589], ["B", 0.9215, 0.4964, 0.8072], ["O", 0.1504, 0.2902, 0.637], ["O", 0.0435, 0.0912, 0.7666], ["O", 0.4034, 0.4085, 0.3215], ["O", 0.7408, 0.5844, 0.045], ["B", 0.8649, 0.9144, 0.0817], ["O", 0.1043, 0.0512, 0.0899], ["O", 0.432, 0.1672, 0.384], ["O", 0.1423, 0.8787, 0.3053], ["O", 0.2616, 0.9573, 0.1478], ["B", 0.4327, 0.5076, 0.3066], ["O", 0.2644, 0.4447, 0.9727], ["B", 0.236, 0.4165, 0.0876], ["B", 0.5414, 0.171, 0.4137], ["B", 0.1424, 0.0655, 0.7403], ["B", 0.9666, 0.4793, 0.597], ["O", 0.9967, 0.4989, 0.7114], ["O", 0.7759, 0.0908, 0.3153], ["Mg", 0.4565, 0.8821, 0.1397], ["O", 0.0711, 0.2849, 0.373], ["O", 0.8656, 0.3802, 0.1573], ["B", 0.5054, 0.2001, 0.6201], ["B", 0.2034, 0.0036, 0.0605], ["Mg", 0.5672, 0.0675, 0.8385], ["O", 0.5988, 0.8564, 0.2566], ["O", 0.3466, 0.8841, 0.3001], ["O", 0.0151, 0.578, 0.0955], ["B", 0.3572, 0.2648, 0.0643], ["O", 0.1642, 0.475, 0.1565], ["O", 0.9409, 0.9172, 0.6274], ["Mg", 0.6373, 0.2682, 0.017], ["O", 0.687, 0.647, 0.6911], ["O", 0.8132, 0.2721, 0.3254], ["O", 0.8775, 0.2655, 0.7287], ["O", 0.6582, 0.3596, 0.6701], ["B", 0.9981, 0.5948, 0.9782], ["Mg", 0.8905, 0.5548, 0.3946], ["O", 0.744, 0.5653, 0.3232], ["B", 0.3317, 0.3814, 0.8984], ["O", 0.5751, 0.7603, 0.8312], ["N", 0.0438, 0.4173, 0.5255], ["B", 0.8711, 0.3538, 0.2669], ["B", 0.5991, 0.9115, 0.3584], ["N", 0.7777, 0.7593, 0.2635], ["O", 0.6954, 0.9391, 0.4124], ["O", 0.0346, 0.1426, 0.5002], ["O", 0.3791, 0.2942, 0.9471], ["N", 0.4111, 0.0256, 0.8025], ["Mg", 0.7357, 0.5075, 0.6657], ["O", 0.5673, 0.1509, 0.5262], ["B", 0.3543, 0.0778, 0.7213], ["O", 0.5999, 0.4709, 0.5309], ["B", 0.8513, 0.9773, 0.6011], ["O", 0.2407, 0.0456, 0.6984], ["B", 0.7385, 0.1914, 0.322], ["O", 0.6233, 0.2053, 0.3309], ["B", 0.4529, 0.6336, 0.1328], ["B", 0.0012, 0.7787, 0.0181], ["Mg", 0.0108, 0.2115, 0.6605], ["B", 0.1823, 0.7391, 0.0339], ["O", 0.8714, 0.2971, 0.9391], ["O", 0.028, 0.8022, 0.745], ["B", 0.7516, 0.6584, 0.2923], ["O", 0.3526, 0.6505, 0.8151], ["O", 0.5732, 0.1953, 0.7253], ["O", 0.9415, 0.6938, 0.3558], ["B", 0.123, 0.2032, 0.4263], ["B", 0.8668, 0.2183, 0.0295], ["O", 0.389, 0.1639, 0.6511], ["O", 0.9018, 0.8191, 0.0498], ["B", 0.975, 0.0645, 0.4444], ["B", 0.9402, 0.8677, 0.7342], ["O", 0.9178, 0.0048, 0.0448], ["Mg", 0.3276, 0.5392, 0.6948], ["O", 0.5216, 0.0277, 0.1489], ["B", 0.7731, 0.9574, 0.8014], ["O", 0.0343, 0.025, 0.3492], ["B", 0.363, 0.9749, 0.9073], ["O", 0.6673, 0.7641, 0.0887], ["B", 0.3245, 0.1213, 0.4199], ["B", 0.6465, 0.2741, 0.7441], ["B", 0.0379, 0.9225, 0.314], ["N", 0.01, 0.6966, 0.9276], ["O", 0.2517, 0.0057, 0.9492], ["O", 0.2397, 0.45, 0.5907], ["O", 0.3485, 0.4034, 0.784], ["Mg", 0.4329, 0.7558, 0.9267], ["O", 0.4227, 0.907, 0.9679], ["O", 0.939, 0.4136, 0.3457], ["O", 0.5002, 0.5617, 0.3825], ["O", 0.7043, 0.2718, 0.8439], ["O", 0.4985, 0.9397, 0.4154], ["O", 0.4487, 0.5773, 0.5885], ["B", 0.825, 0.281, 0.8307], ["B", 0.3902, 0.9454, 0.3868], ["O", 0.8702, 0.5163, 0.5592], ["B", 0.243, 0.9099, 0.2547], ["B", 0.7747, 0.018, 0.4044], ["O", 0.7603, 0.921, 0.1391], ["B", 0.1476, 0.3888, 0.5863], ["Mg", 0.3178, 0.3167, 0.6447], ["O", 0.8113, 0.4757, 0.8135], ["O", 0.2439, 0.7648, 0.9311], ["B", 0.0618, 0.7234, 0.8124], ["O", 0.9675, 0.5083, 0.9186], ["B", 0.2537, 0.692, 0.8381], ["O", 0.3976, 0.5708, 0.2149], ["N", 0.5571, 0.5968, 0.0695], ["O", 0.1607, 0.6742, 0.7746], ["N", 0.4057, 0.1902, 0.1324], ["O", 0.0966, 0.8051, 0.0721], ["O", 0.7646, 0.1813, 0.0702], ["O", 0.8581, 0.887, 0.8206], ["O", 0.4876, 0.3132, 0.5864], ["Mg", 0.6819, 0.0414, 0.0608], ["O", 0.6506, 0.4147, 0.0395], ["B", 0.7031, 0.8237, 0.1874], ["B", 0.1269, 0.568, 0.1187], ["B", 0.6376, 0.5157, 0.054], ["O", 0.9402, 0.8734, 0.2912], ["B", 0.6285, 0.7029, 0.7597], ["O", 0.559, 0.1384, 0.9904], ["Mg", 0.8268, 0.4434, 0.0141], ["O", 0.4229, 0.7311, 0.1003], ["N", 0.8616, 0.028, 0.4876], ["O", 0.2013, 0.6486, 0.0909], ["N", 0.2371, 0.1898, 0.408], ["O", 0.3182, 0.015, 0.4399], ["B", 0.4878, 0.1164, 0.094], ["B", 0.5083, 0.5407, 0.4988], ["B", 0.8934, 0.7728, 0.3062], ["B", 0.0185, 0.3705, 0.4155]]}, "run_times": ["r²SCAN and HSE06 on the channel's crystal in our DFT code (4 atoms): 11 s on 16 vCPUs (Intel Xeon).", "melt, quench and vibrations of the glass with PET-MAD, 6 runs (140 atoms): 2,508 to 3,139 s each on 4 vCPUs (AMD EPYC).", "r²SCAN relaxation of the glass in our DFT code, 6 runs (140 atoms): 161 to 711 s each on 16 vCPUs (AMD EPYC, Intel Xeon).", "levels of the glass in our DFT code, once with HSE06 and twice with dielectric-dependent PBE0, 6 runs (140 atoms): 285 to 620 s each on 16 vCPUs (AMD EPYC, Intel Xeon).", "melt and quench of the insulator on the channel with PET-MAD, 10 runs (319 atoms): 1,240 to 3,210 s each on 16 vCPUs (AMD EPYC, Intel Xeon).", "r²SCAN relaxation of the stack in our DFT code, 10 runs (409 atoms): 488 to 840 s each on 16 vCPUs (AMD EPYC)."]}